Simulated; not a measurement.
{"molecule": "CuCl(NH2)", "what": "The cross section and rate for the ionisation of amidochlorocopper by electrons, with its polarisability, in the gas", "formula": "H2ClCuN", "ligands": {"NH2": "amido"}, "about": "Each species is calculated as one molecule in vacuum, in its lowest form found. Molecules are chosen to fill series, and some have never been made.", "series": ["The ions of MCl(NH2), in the gas", "The ions of Cu(NH2)X, in the gas", "The ions of CuClX, in the gas", "The ions of CuCl₂₋ₙ(NH2)ₙ, in the gas"], "method": {"structure": "The lowest form found of the neutral, a doublet, from starts that the learned potential OrbMol-v2 proposed. It was relaxed in ωB97X-D3(BJ), in PySCF.", "cross_section": "The binary-encounter-Bethe (BEB) model of Kim and Rudd (Phys. Rev. A 50, 3954), a formula with no fitted constant, on the binding and kinetic energies of Hartree–Fock orbitals from PySCF 2.15.1. Those are in def2-TZVP. The level with the largest share (84%) of the orbital that ωB97X-D3(BJ)'s ion lacks is moved to ωB97M-V's vertical ionisation energy, as is any that lies above that, and the others keep Hartree–Fock's energies, which are often too deep. The rates depend strongly on those levels, so they're rougher than the peak. It's the total over all the ions that a collision gives, but leaves out excitation followed by autoionisation. Orbitals of like energies are listed together. Atoms beyond Ne have that basis uncontracted, and SBKJC core potentials, after Huo and Kim (Chem. Phys. Lett. 319, 576). Ionisation from those cores is left out.", "on_G₀W₀'s_levels": "The same sum, on ωB97X-D3(BJ)'s orbitals in that basis, with their binding energies from PySCF's G₀W₀ (density-fitted, by analytic continuation), and with no level moved. Each estimates a band of the photoelectron spectrum, without spin–orbit coupling, though beyond about 20 eV a real band often breaks up into satellites. Levels that DFT puts deeper than 40 eV only keep DFT's energies, and are marked so. A level's make-up is Löwdin's, in the free atoms' orbitals. Each spin has levels of its own, which only roughly stand for the ion's multiplets.", "dipole_and_polarisability": "ωB97M-V without its VV10 term, in PySCF, with all electrons in x2c-TZVPPall and diffuse functions. The polarisability is the electronic part alone, from the dipole in small static fields."}, "checks_against_measurements": ["On 1 measured peak cross section of a transition metal's compound, BEB on Hartree–Fock's levels is off by 0.30 Å² (2.0%), but that is too few to judge. BEB on G₀W₀'s levels is off by 9.7%.", "The rates, and the cross sections away from the peak, aren't checked.", "On 23 measured first photoelectron bands of transition metals' compounds (mostly closed shells), G₀W₀ is off by a mean of 0.25 eV (2.6%) and at most 0.7 eV, which passes the limit of 5% that was set beforehand. Their deeper levels aren't checked.", "On 16 measured polarisabilities (of hydrides, halides, three metallocenes and OsO4), ωB97M-V is off by a mean of 0.31 Å³ (3.6%), which passes the limit of 6% that was set beforehand, as do its trends. It had no case like this one, so this counts as unchecked."], "doubts": ["Some of these results are doubtful; see the notes after them."], "vertical_ionisation_energy_eV": {"ωB97M-V": 9.85, "PBE0-D3(BJ)": 9.77, "r²SCAN-D4": 9.71, "B2GP-PLYP-D3(BJ)": 9.92, "CCSD(T)": 9.92}, "Hartree–Fock_orbitals_[binding_eV,kinetic_eV,electrons]": [[10.0, 37.6, 2, "moved to the ionisation energy"], [10.0, 40.5, 2, "moved to the ionisation energy"], [10.5, 85.6, 1], [10.6, 73.9, 1], [12.5, 133.3, 1], [12.9, 157.5, 1], [13.2, 210.1, 1], [14.2, 254.1, 5], [14.3, 214.9, 1], [14.5, 240.8, 1], [17.6, 78.1, 2], [18.6, 70.2, 1], [20.1, 40.1, 1], [20.8, 41.3, 1], [26.6, 16.1, 2], [31.3, 50.0, 1], [34.6, 54.6, 1], [92.6, 137.4, 6], [141.4, 72.2, 2], [426.5, 602.0, 2]], "BEB_cross_section_Å²": {"10 eV": 0.0357, "12 eV": 0.624, "15 eV": 1.62, "20 eV": 3.2, "30 eV": 5.55, "50 eV": 7.79, "70 eV": 8.5, "100 eV": 8.6, "200 eV": 7.47, "500 eV": 4.88, "1000 eV": 3.12}, "its_peak": {"eV": 88, "Å²": 8.63}, "BEB_rate_coefficient_for_Maxwellian_electrons_m³_per_s": {"kT = 2 eV": {"value": 2.8e-16, "with_the_methods'_highest_and_lowest_ionisation_energies": [2.7e-16, 3.1e-16]}, "kT = 3 eV": {"value": 2.1e-15, "with_the_methods'_highest_and_lowest_ionisation_energies": [2e-15, 2.2e-15]}, "kT = 5 eV": {"value": 1.2e-14, "with_the_methods'_highest_and_lowest_ionisation_energies": [1.2e-14, 1.3e-14]}, "kT = 10 eV": {"value": 5.9e-14, "with_the_methods'_highest_and_lowest_ionisation_energies": [5.8e-14, 6e-14]}}, "on_G₀W₀'s_levels": {"G₀W₀_levels_[binding_eV,kinetic_eV,electrons,make-up]": [[10.2, 44.4, 1, "68% Cl 3p, 23% N 2p"], [10.3, 53.7, 1, "90% Cl 3p"], [10.3, 58.3, 2, "86% Cl 3p"], [10.6, 123.4, 1, "40% Cl 3p, 38% Cu 3d"], [10.9, 105.9, 1, "50% Cl 3p, 31% Cu 3d"], [11.3, 130.7, 1, "53% Cu 3d, 25% Cl 3p"], [11.7, 73.4, 1, "77% N 2p"], [11.9, 106.4, 1, "43% Cl 3p, 32% Cu 3d"], [11.9, 255.2, 2, "96% Cu 3d"], [12.1, 221.8, 1, "84% Cu 3d"], [12.2, 114.8, 1, "35% Cl 3p, 34% Cu 3d"], [12.3, 264.2, 2, "98% Cu 3d"], [12.5, 231.1, 1, "87% Cu 3d"], [13.5, 212.8, 1, "80% Cu 3d"], [15.7, 97.2, 2, "54% N 2p, 30% Cu 3d"], [17.8, 42.1, 2, "64% N 2p, 30% H 1s"], [23.4, 16.5, 2, "92% Cl 3s"], [27.2, 51.6, 1, "64% N 2s, 30% H 1s"], [28.1, 53.3, 1, "66% N 2s, 28% H 1s"], [81.2, 137.6, 6, "100% Cu 3p", "DFT's"], [125.1, 72.2, 2, "99% Cu 3s", "DFT's"], [393.6, 601.5, 2, "100% N 1s", "DFT's"]], "BEB_cross_section_Å²": {"12 eV": 0.392, "15 eV": 1.47, "20 eV": 3.19, "30 eV": 5.74, "50 eV": 8.22, "70 eV": 9.04, "100 eV": 9.25, "200 eV": 8.16, "500 eV": 5.37, "1000 eV": 3.45}, "its_peak": {"eV": 94, "Å²": 9.26}, "BEB_rate_coefficient_for_Maxwellian_electrons_m³_per_s": {"kT = 2 eV": 2.2e-16, "kT = 3 eV": 1.8e-15, "kT = 5 eV": 1.2e-14, "kT = 10 eV": 6e-14}, "agreement": "Its first level, at 10.16 eV, is 3% above ωB97M-V's vertical ionisation energy. Its peak is 7% above that on Hartree–Fock's levels, and its rate at kT = 3 eV is 12% below theirs."}, "in_ωB97M-V": {"dipole_moment_D": 5.3, "mean_polarisability_Å³": 9.51}, "atoms_in_ωB97X-D3(BJ)_Å": "Cu 0.000 0.000 0.000; Cl 0.565 -1.186 -1.617; N -0.480 1.018 1.380; H -1.274 1.648 1.401; H -0.001 1.064 2.273", "notes_on_the_results": {"doubts": ["In ωB97M-V, CuCl(NH2)⁺ at the neutral's structure is a mixture of spins (⟨S²⟩ is 0.89, against 0.00 for a pure singlet), and no energy is corrected for that.", "In B2GP-PLYP-D3(BJ), CuCl(NH2)⁺ at the neutral's structure slid away from the electronic state that it started in.", "The run of CuCl(NH2)⁺ at the neutral's structure with spin–orbit coupling didn't converge in its own spin, so its values lack that shift."]}, "run_times": ["ωB97X-D3(BJ) relaxations of a neutral species, with its vibrations, and its single points in four functionals and with spin–orbit coupling, and its ions at that structure, its Hartree–Fock orbitals and its dipole in small fields, in PySCF (5 atoms): 502 s on 4 vCPUs (Intel Xeon).", "ωB97X-D3(BJ) single points of a neutral and its cation, with the neutral's Hartree–Fock orbitals and G0W0 levels, in PySCF (5 atoms): 88 s on 4 vCPUs (Intel Xeon)."]}